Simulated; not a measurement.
{"title": "On bare amorphous HfO₂, COF₂ hands one F to one Hf atom, while the rest of it bonds to an O atom", "sort": "barrier of a ligand's transfer to an oxide", "process": "A model of a step in thermal atomic layer etching. Materials and reagents are varied systematically, so this pair needn't be a known or workable etch.", "equation": "O* + COF₂ → O–COF* + F*", "notation": "A star marks what is bound to the surface. Each gas is the one written molecule, though some would condense or form dimers, as those of Al and Ga do strongly.", "surface": "bare amorphous HfO₂. The reacting atom is one of the top Hf atoms, chosen for its low coordination. It starts with 5 O as neighbours. Only paths that hand the ligand to that atom were searched.", "series": [{"series": "On oxides, COF₂ hands one F to a metal atom, while the rest of it bonds to an O atom", "what_changes": "the surface", "here": "bare amorphous HfO₂"}, {"series": "On bare amorphous HfO₂, a reagent hands one F to one Hf atom, while the rest of it bonds to an O atom", "what_changes": "the reagent", "here": "COF₂"}], "method": {"slab": "The slab was cut from a glass that the learned potential PET-MAD-S 1.6 quenched from the melt, and that r²SCAN+rVV10 relaxed to zero stress. Its lower part is held, and carries three split water molecules. That potential placed the water, and annealed the slab, and r²SCAN+rVV10 then chose among several forms. For this record DFT relaxed all but the 49 held atoms of the slab's 93 (Hf₂₈H₆O₅₉), in a periodic cell of 11.05 by 10.82 Å at 92° (1.19 nm²) that is 27.5 Å high.", "dft": "Plane-wave PAW DFT, with a cutoff of 570 eV (around which the plane waves fade out), the Γ point alone, Gaussian smearing of 0.02 eV and a dipole correction. Each gas is one molecule in a box, at the same cutoff. Structures were converged on r²SCAN+rVV10's own forces, to 0.03 eV/Å unless a doubt says otherwise, by our optimiser, in which a learned potential only chooses the next point. Each energy is then a single point with a search for lower electronic states, magnetic ones included. The values in HSE06-D3(BJ), rev-vdW-DF2, RPBE and ωB97M-V are such single points on r²SCAN+rVV10's structures, and not those methods' own minima or saddles. RPBE has no dispersion term, so can put a state that dispersion binds, as it does a large adsorbed molecule, far too high.", "search": "Paths were searched with the potential PET-MAD (PET-MAD-S 1.6, learned from r²SCAN without spin), with D3(BJ) added. From 16 choices of reacting atoms it relaxed 205 poses with the bonds half made, tried to climb from 32 of them to saddles, and drove the bonds from 20 other starts, and found 27 paths, repeats included. The choices were of these sorts: C goes to a bridging O of the same Hf atom; C goes to a bridging O that isn't bonded to that Hf atom. 4 of the lowest paths were then tried in DFT. The record gives one that runs downhill from the gas if there is one, and otherwise the lowest, preferring those without side reactions. Each saddle has a negative curvature in DFT, and was followed down on both sides. A lower path, or another reaction altogether, may exist. The chosen path began with the reagent's centre already on the anion, so DFT also sought the way there, by drawing that bond apart.", "zero_point_terms": "They are harmonic, from the vibrations of 13 atoms at and around the reacting bonds, with all the others held.", "warnings": "The optimiser's points go through the program's interface for dynamics, which can warn of a trajectory's energy whenever the search jumps to an unrelated structure. A real change of electronic state at a given structure shows against its single point, and is then listed as a doubt."}, "known_errors": ["This sort of step hasn't been checked against measurements on surfaces.", "A search with twice the effort and another seed led DFT to a highest saddle or a product over 0.1 eV lower in 8 of 28 repeated cases (by up to 1.19 eV), and to another sort of outcome in 3. On bare oxides alone, it found a lower one in 4 of 7. A finer k-mesh changed 14 cases' energies by 0.003 eV on average (0.4% of their mean size), and by at most 0.01.", "Molecules and crystals passed our check of the changes between like cases, against measured or tabulated enthalpies, which include the vibrations that these energies lack. r²SCAN+rVV10's mean errors, with their shares of the enthalpies' mean size, were 0.17 eV (5%) for 19 sublimations of halides, 0.10 eV (9%) for 13 gaseous dimers and adducts, 0.31 eV (33%) for 9 gas reactions that each exchange two to four F for Cl (half of it from InF₃ alone) and 0.33 eV (35%) for 4 reactions that form gaseous acetylacetonates. In the first two groups its values mostly lie above the enthalpies. On r²SCAN+rVV10's structures the four shares were 4, 8, 50 and 52% in HSE06-D3(BJ); 11, 10, 39 and 46% in rev-vdW-DF2; 43, 42, 41 and 53% in RPBE; 4, 5, 35 and 24% in ωB97M-V.", "Energies are electronic ones, extrapolated to no smearing, with no zero-point, thermal or entropy terms and no spin–orbit coupling. They hold for this slab and coverage, and the slab's size wasn't varied for this case.", "Products in which the halogen has also taken the site of one of the surface's O weren't sought, so the series leave out the few that turned up. "], "doubts": ["This is one patch of 1.2 nm² of one glass, whose sites differ from each other and from other patches'.", "Some of these results are doubtful; see the notes after them."], "reacting_bonds": {"site_and_mechanism": "C goes to a bridging O that isn't bonded to that Hf atom", "bonds_to_form": ["F97–Hf84", "C94–O72"], "bonds_to_break": ["C94–F97"]}, "outcome": "One saddle was found on the path.", "values": [{"quantity": "barrier", "definition": "The energy of the saddle less that of the path's start.", "eV": {"r²SCAN+rVV10": 0.03, "HSE06-D3(BJ)": 0.09, "rev-vdW-DF2": 0.05, "RPBE": 0.13, "ωB97M-V": 0.04}, "agreement": "The slab's 4 methods with dispersion span 0.06 eV.", "zero_point_term_to_add_eV": {"r²SCAN+rVV10": -0.01}}, {"quantity": "saddle's energy from the gas", "definition": "The energy of the saddle less that of the reactants apart. It's negative where the saddle lies below the gas's level.", "eV": {"r²SCAN+rVV10": -2.19, "HSE06-D3(BJ)": -2.06, "rev-vdW-DF2": -1.79, "RPBE": -0.83, "ωB97M-V": -2.2}, "agreement": "The slab's 4 methods with dispersion agree on the sign, and span 0.41 eV, or 19% of r²SCAN+rVV10's value. RPBE, without dispersion, has the same sign as r²SCAN+rVV10.", "zero_point_term_to_add_eV": {"r²SCAN+rVV10": 0.06}}, {"quantity": "reverse barrier", "definition": "The energy of the saddle less that of the path's end.", "eV": {"r²SCAN+rVV10": 1.11, "HSE06-D3(BJ)": 1.11, "rev-vdW-DF2": 1.11, "RPBE": 1.17, "ωB97M-V": 1.11}, "agreement": "The slab's 4 methods with dispersion span 0.00 eV, or 0% of r²SCAN+rVV10's value.", "zero_point_term_to_add_eV": {"r²SCAN+rVV10": 0.0}}, {"quantity": "adsorption energy", "definition": "The energy of the path's start less that of the reactants apart. It's negative where the gas binds. That state is a chemically bound adduct, with C94–O72 formed. Only places near the reacting sites were searched.", "eV": {"r²SCAN+rVV10": -2.22, "HSE06-D3(BJ)": -2.15, "rev-vdW-DF2": -1.84, "RPBE": -0.95, "ωB97M-V": -2.25}, "agreement": "The slab's 4 methods with dispersion agree on the sign, and span 0.41 eV, or 18% of r²SCAN+rVV10's value. RPBE, without dispersion, has the same sign as r²SCAN+rVV10.", "zero_point_term_to_add_eV": {"r²SCAN+rVV10": 0.07}}, {"quantity": "reaction energy", "definition": "The energy of the path's end less that of the reactants apart. It's negative where the step releases energy. The product is the minimum in which this path ends, and may not be the lowest.", "eV": {"r²SCAN+rVV10": -3.31, "HSE06-D3(BJ)": -3.17, "rev-vdW-DF2": -2.9, "RPBE": -2.0, "ωB97M-V": -3.31}, "agreement": "The slab's 4 methods with dispersion agree on the sign, and span 0.41 eV, or 12% of r²SCAN+rVV10's value. RPBE, without dispersion, has the same sign as r²SCAN+rVV10.", "zero_point_term_to_add_eV": {"r²SCAN+rVV10": 0.06}}, {"quantity": "reaction energy to the lowest product found", "definition": "The same equation's energy, to a product that DFT relaxed from a given start, which came from a separate calculation of how this gas splits on this face. No path to that product is given. This case's series take this value. Its route or site: C goes to a bridging O that isn't bonded to that Hf atom. In it O82 is bonded to C94 and Hf74; Hf84 is bonded to F96, O81, O68, O78, O83 and O54; C94 is bonded to O95, O82 and F97; F96 is bonded to Hf84.", "eV": {"r²SCAN+rVV10": -3.92, "HSE06-D3(BJ)": -3.84, "rev-vdW-DF2": -3.5, "RPBE": -2.65, "ωB97M-V": -3.94}, "agreement": "The slab's 4 methods with dispersion agree on the sign, and span 0.44 eV, or 11% of r²SCAN+rVV10's value. RPBE, without dispersion, has the same sign as r²SCAN+rVV10."}], "rate_constants": {"about": "log₁₀ of rates in s⁻¹ over one saddle at one site, by harmonic transition-state theory. Each takes its method's energies, and r²SCAN+rVV10's quantum vibrations of the atoms that the zero-point terms cover, with those under 50 cm⁻¹ raised to that. The spread is that of the methods with dispersion. It isn't the whole error, since tunnelling, other paths, anharmonic motion and the other atoms' entropy are left out. None is given where a barrier is too low for the theory, or from a molecule that the method binds by under 3kT. They haven't been checked against measurements, and aren't rates of growth or etching.", "tables": [{"of": "From the path's start over the saddle. The molecule can desorb instead, so this doesn't rank gases by how readily they react.", "rates": [{"celsius": 150, "log10_per_second": {"r²SCAN+rVV10": null, "HSE06-D3(BJ)": 11.2, "rev-vdW-DF2": 11.7, "RPBE": 10.7, "ωB97M-V": 11.7}}, {"celsius": 250, "log10_per_second": {"r²SCAN+rVV10": null, "HSE06-D3(BJ)": 11.4, "rev-vdW-DF2": 11.8, "RPBE": 11.0, "ωB97M-V": 11.8}}, {"celsius": 350, "log10_per_second": {"r²SCAN+rVV10": null, "HSE06-D3(BJ)": 11.5, "rev-vdW-DF2": 11.8, "RPBE": 11.2, "ωB97M-V": 11.9}}]}, {"of": "Backwards from the path's end over the saddle.", "rates": [{"celsius": 150, "log10_per_second": {"r²SCAN+rVV10": -1.8, "HSE06-D3(BJ)": -1.7, "rev-vdW-DF2": -1.7, "RPBE": -2.5, "ωB97M-V": -1.7}, "spread_in_decades": 0.1}, {"celsius": 250, "log10_per_second": {"r²SCAN+rVV10": 0.7, "HSE06-D3(BJ)": 0.8, "rev-vdW-DF2": 0.8, "RPBE": 0.2, "ωB97M-V": 0.8}, "spread_in_decades": 0.1}, {"celsius": 350, "log10_per_second": {"r²SCAN+rVV10": 2.4, "HSE06-D3(BJ)": 2.5, "rev-vdW-DF2": 2.5, "RPBE": 1.9, "ωB97M-V": 2.5}, "spread_in_decades": 0.1}]}]}, "notes": ["In the potential, 3 of the 27 paths that were found reached the product with no saddle.", "The bond C94–O72 is already made at the path's start, so the reagent is chemically bound there. Any barrier on the way into that adduct is unknown."], "states": {"about": "All of these are r²SCAN+rVV10's, unless a key names another method. An atom's number is its place in the cell, and a bonded neighbour is any atom within about 1.3 times the sum of the covalent radii, which at a saddle can be a mere contact. Energies count from the surface before the step, with any arriving gas far away. An imaginary wavenumber is from DFT's curvature along a direction that the optimiser's model gave, so its size is a lower limit. Stiff vibrations are the harmonic ones above 1300 cm⁻¹, of the atoms around the reacting bonds alone. A slab's gap and edges are those of the whole thin slab at its k-points, surface states and underside included, so they aren't the material's own. Where a molecule has no bound empty level, its LUMO is a state of its box. The dipole is the whole cell's, and is positive where its positive end is on top.", "in_order": [{"state": "the surface before the step", "is": "a minimum", "bonded_neighbours_Å": {"O72": "Hf55 1.97, Hf74 2.01", "Hf84": "O68 2.01, O83 2.01, O54 2.02, O81 2.06, O78 2.22"}, "bader_charges_e": {"O72": -1.3, "Hf84": 2.67}, "gap_eV": {"r²SCAN+rVV10": 4.29, "HSE06-D3(BJ)": 5.35}, "band_edges_from_the_vacuum_eV": {"r²SCAN+rVV10": {"highest_filled": -7.09, "lowest_empty": -2.8}, "HSE06-D3(BJ)": {"highest_filled": -7.79, "lowest_empty": -2.43}}, "dipole_e_Å": -0.37}, {"state": "the arriving gas", "is": "a molecule of COF₂", "lengths_Å": {"C94–F97": 1.32}, "stiff_vibrations_per_cm": [1958], "bonded_neighbours_Å": {"C94": "O95 1.17, F97 1.32, F96 1.32", "F97": "C94 1.32"}, "bader_charges_e": {"C94": 2.49, "F97": -0.65}, "homo_lumo_gap_eV": {"r²SCAN+rVV10": 7.52, "HSE06-D3(BJ)": 9.08}}, {"state": "the adsorbed complex", "is": "a minimum off the path, the lowest that was found with the gas whole (but for the path's own adduct), which may lie at another site", "energy_eV": -1.19, "lengths_Å": {"C94–F97": 1.3, "O95–Hf84": 2.28, "C94–Hf84": 3.21}, "other_bonds_since_the_reactants": "Hf84–O95 formed"}, {"state": "the path's start", "is": "a minimum", "energy_eV": -2.22, "lengths_Å": {"F97–Hf84": 4.06, "C94–O72": 1.4, "C94–F97": 1.38}, "bonded_neighbours_Å": {"O72": "C94 1.40, Hf55 2.16, Hf74 2.18", "Hf84": "O81 2.02, O68 2.02, O83 2.04, O54 2.04, O78 2.13", "C94": "O95 1.31, O72 1.40, F96 1.35, F97 1.38", "F97": "C94 1.38"}, "bader_charges_e": {"O72": -1.26, "Hf84": 2.69, "C94": 2.41, "F97": -0.67, "sum over the atoms from the gas": -0.22}, "gap_eV": {"r²SCAN+rVV10": 4.3, "HSE06-D3(BJ)": 5.39}, "dipole_e_Å": -0.61, "other_bonds_since_the_reactants": "Hf79–O95 formed"}, {"state": "the saddle", "is": "a saddle", "energy_eV": -2.19, "lengths_Å": {"F97–Hf84": 3.69, "C94–O72": 1.38, "C94–F97": 1.46}, "angles_deg": {"C94–F97–Hf84": 118, "F97–C94–O72": 101}, "imaginary_wavenumber_per_cm": 41, "stiff_vibrations_per_cm": [1333], "bonded_neighbours_Å": {"O72": "C94 1.38, Hf74 2.14, Hf55 2.21", "Hf84": "O81 2.02, O68 2.03, O54 2.03, O83 2.05, O78 2.12", "C94": "O95 1.29, O72 1.38, F96 1.34, F97 1.46, Hf55 2.85", "F97": "C94 1.46, Hf55 2.56"}, "bader_charges_e": {"O72": -1.27, "Hf84": 2.68, "C94": 2.39, "F97": -0.65, "sum over the atoms from the gas": -0.23}, "gap_eV": {"r²SCAN+rVV10": 4.27, "HSE06-D3(BJ)": 5.36}, "dipole_e_Å": -0.52, "other_bonds_since_the_reactants": "Hf55–C94, Hf55–F97 and Hf79–O95 formed"}, {"state": "the path's end", "is": "a minimum", "energy_eV": -3.31, "lengths_Å": {"F97–Hf84": 1.91, "C94–O72": 1.28, "C94–F97": 4.01}, "stiff_vibrations_per_cm": [1383, 1703], "bonded_neighbours_Å": {"O72": "C94 1.28, Hf55 2.29, Hf74 2.37", "Hf84": "F97 1.91, O68 2.04, O81 2.12, O83 2.15, O78 2.16, O54 2.25", "C94": "O95 1.22, O72 1.28, F96 1.31", "F97": "Hf84 1.91"}, "bader_charges_e": {"O72": -1.32, "Hf84": 2.75, "C94": 2.47, "F97": -0.72, "sum over the atoms from the gas": -0.17}, "gap_eV": {"r²SCAN+rVV10": 4.28, "HSE06-D3(BJ)": 5.4}, "dipole_e_Å": -0.36, "other_bonds_since_the_reactants": "O51–Hf74 and Hf79–O95 formed"}]}, "structures": {"about": "Positions in Å of the reacting groups and the atoms that hold them, with the vacuum along +z. The minima and saddles are r²SCAN+rVV10's. The slab is periodic in its plane, so two bonded atoms may be printed a cell apart.", "the path's start": "O54 0.51 6.83 13.88; Hf55 5.12 4.36 15.73; O68 3.07 8.18 14.23; O72 4.62 2.98 17.31; Hf74 4.91 1.10 16.25; O78 0.95 5.02 15.76; Hf79 1.87 3.19 15.19; O81 3.55 5.54 15.47; O83 1.04 8.50 15.90; Hf84 2.00 6.81 15.28; C94 3.38 3.23 17.93; O95 2.36 2.99 17.15; F96 3.34 2.50 19.06; F97 3.42 4.55 18.33", "the saddle": "O54 0.52 6.82 13.87; Hf55 5.09 4.35 15.76; O68 3.07 8.19 14.23; O72 4.64 2.89 17.34; Hf74 4.91 1.08 16.23; O78 0.96 5.02 15.76; Hf79 1.87 3.18 15.18; O81 3.56 5.51 15.24; O83 1.05 8.49 15.89; Hf84 2.01 6.80 15.25; C94 3.45 3.34 17.86; O95 2.39 3.06 17.18; F96 3.36 3.04 19.16; F97 3.69 4.79 17.85", "the path's end": "O54 0.47 6.86 13.92; Hf55 5.14 4.31 15.64; O68 3.08 8.14 14.25; O72 4.53 3.02 17.43; Hf74 4.90 1.10 16.09; O78 0.96 5.00 15.77; Hf79 1.90 3.24 15.10; O81 3.46 5.20 15.07; O83 1.03 8.60 15.85; Hf84 2.12 6.79 15.44; C94 3.34 3.01 17.90; O95 2.29 3.13 17.28; F96 3.27 2.84 19.20; F97 2.85 6.93 17.20"}, "notes_on_the_results": {"doubts": ["The scan of the way into the adduct rose to about the highest given state's energy or above, and the way in from beyond its end wasn't calculated. So a higher saddle further out isn't ruled out."]}, "run_times": ["search for a molecule's low forms with the learned potential OrbMol-v2 (4 atoms): 11 s on 8 vCPUs (AMD EPYC).", "search for the step's paths with the learned potential PET-MAD and D3(BJ) (97 atoms): 4,034 s on 16 vCPUs (AMD EPYC).", "r²SCAN+rVV10 relaxation, with the learned potential PET-MAD choosing the steps, 10 runs (93 to 97 atoms): 47 to 230 s each on 16 vCPUs (AMD EPYC, AMD EPYC 9755, Intel Xeon).", "r²SCAN+rVV10 single point, with a search for lower electronic states, 13 runs (93 to 97 atoms): 85 to 426 s each on 16 vCPUs (AMD EPYC, AMD EPYC 9755, AMD EPYC 9R45, Intel Xeon, Intel Xeon 6975P-C).", "r²SCAN+rVV10 relaxation of a molecule in the DFT code, with the learned potential PET-MAD choosing the steps (4 atoms): 28 s on 8 vCPUs (Intel Xeon).", "r²SCAN+rVV10 single point of a molecule in the DFT code, with a search for lower electronic states (4 atoms): 18 s on 8 vCPUs (AMD EPYC).", "r²SCAN+rVV10 search for saddles and their ends in the DFT code, with the learned potential PET-MAD choosing the steps, 2 runs (97 atoms): 791 to 2,058 s each on 16 vCPUs (AMD EPYC, Intel Xeon).", "search for the lowest product with the learned potential PET-MAD and D3(BJ) (97 atoms): 450 s on 16 vCPUs (AMD EPYC).", "rev-vdW-DF2 single point, with a search for lower electronic states, 3 runs (93 to 97 atoms): 45 to 102 s each on 16 vCPUs (AMD EPYC, AMD EPYC 9755, Intel Xeon 6975P-C).", "RPBE single point, with a search for lower electronic states, 3 runs (93 to 97 atoms): 34 to 90 s each on 16 vCPUs (AMD EPYC, AMD EPYC 9755, Intel Xeon Platinum 8488C).", "HSE06-D3(BJ) single point, with a search for lower electronic states (97 atoms): 374 s on 16 vCPUs (AMD EPYC).", "ωB97M-V single point, with a search for lower electronic states (97 atoms): 2,351 s on 16 vCPUs (Intel Xeon 6975P-C).", "rev-vdW-DF2 single point of a molecule in the DFT code, with a search for lower electronic states (4 atoms): 18 s on 8 vCPUs (Intel Xeon).", "RPBE single point of a molecule in the DFT code, with a search for lower electronic states (4 atoms): 13 s on 8 vCPUs (AMD EPYC).", "HSE06-D3(BJ) single point of a molecule in the DFT code, with a search for lower electronic states (4 atoms): 25 s on 8 vCPUs (AMD EPYC).", "ωB97M-V single point of a molecule in the DFT code, with a search for lower electronic states (4 atoms): 54 s on 8 vCPUs (Intel Xeon).", "HSE06-D3(BJ) single point, with a search for lower electronic states (93 atoms): 19 s on one H200.", "ωB97M-V single point, with a search for lower electronic states (93 atoms): 39 s on one H200.", "rev-vdW-DF2 single points on 3 structures in the DFT code, with a search for lower electronic states (97 atoms): 237 s on 16 vCPUs (AMD EPYC).", "RPBE single points on 3 structures in the DFT code, with a search for lower electronic states (97 atoms): 114 s on 16 vCPUs (AMD EPYC).", "HSE06-D3(BJ) single points on 3 structures in the DFT code, with a search for lower electronic states (97 atoms): 49 s on one H200.", "ωB97M-V single points on 3 structures in the DFT code, with a search for lower electronic states (97 atoms): 125 s on one H200.", "r²SCAN+rVV10 force constants by finite differences in the DFT code, 4 runs (93 to 97 atoms): 421 to 1,115 s each on 16 vCPUs (AMD EPYC).", "r²SCAN+rVV10 force constants by finite differences in the DFT code (4 atoms): 86 s on 8 vCPUs (Intel Xeon).", "HSE06-D3(BJ) single point, with a search for lower electronic states (97 atoms): 19 s on one H100.", "ωB97M-V single point, with a search for lower electronic states (97 atoms): 45 s on one H100."]}